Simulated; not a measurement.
{"formula": "Sb1.75In0.25S3", "space_group": "Pnma", "property": "random alloy", "of": {"alloy": "(Sb1-xInx)2S3", "x": 0.125}, "method": {"name": "r²SCAN+rVV10 on a special quasirandom cell of 120 atoms, at 0 K and without the entropy of mixing; the gap is HSE06's without spin–orbit coupling, self-consistent on one k-point, plus what a dense mesh adds in the end members, and with degenerate band edges averaged", "program": "The DFT code, and icet 4.0 for the arrangement", "known_error": "In our tests on 150 semiconductors to which it gave 1 to 4 eV, HSE06 missed the measured gap by 0.3 eV on average, and was up to about 1 eV too narrow in ionic ones."}, "notes": ["The gap with spin–orbit coupling is HSE06's, less the 0.02 eV that the coupling takes from the end members' gaps in r²SCAN+rVV10, in proportion.", "The distances are means over each shared site's 3 or 5 nearest atoms in the structure that is given, and leave out any bond that the cell has formed since.", "In is spread evenly over 2 kinds of site, though real atoms may prefer one.", "The formation energy is relative to rhombohedral Sb, fcc In and orthorhombic S₈.", "Coordinates of k are in the reciprocal axes of the conventional cell."], "caution": "Some of these results are doubtful; see the notes after them.", "values": {"band_gap_eV": 2.09, "band_gap_with_spin_orbit_eV": 2.07, "gap_type": null, "bowing_at_this_x_eV": null, "end_members_gaps_in_this_structure_eV": {"Sb2S3": 1.82}, "mixing_energy_meV_per_atom": 6.7, "interaction_parameter_eV_per_shared_site": 0.154, "formation_energy_eV_per_atom": -0.355, "density_g_per_cm3": 4.53, "volume_Å3_per_atom": 24.76, "volume_above_vegards_law_percent": -0.4, "mean_lengths_of_the_given_structures_bonds_Å": {"Sb–S": 2.68, "In–S": 2.7}}, "structure": {"cell": {"a": 11.588, "b": 3.896, "c": 10.969}, "sites": [[{"Sb": 0.875, "In": 0.125}, "4c", 0.0268, 0.25, 0.1704], [{"Sb": 0.875, "In": 0.125}, "4c", 0.3536, 0.25, 0.9621], ["S", "4c", 0.0507, 0.25, 0.6283], ["S", "4c", 0.2034, 0.25, 0.3079], ["S", "4c", 0.375, 0.25, 0.5526]], "relaxed_in": "r²SCAN+rVV10", "starting_structure": "one between the relaxed Sb2S3 and In2S3, both begun in the structure of Sb2S3, which is a measured one from the Crystallography Open Database"}, "ground_state": {"method": "r²SCAN+rVV10", "program": "dft", "energy_above_hull_meV_per_atom": 23}, "notes_on_the_results": {"notes": ["The cell didn't keep the structure that is given, since its atoms moved up to 1.0 Å from their sites, so its values are those of a distorted form.", "The valence top has only 31% of its weight at Γ and the conduction bottom has only 35% of its weight near k = (0.04, 0.28, 0.01), unlike an end member's, so the gap counts as neither direct nor indirect. It may be narrower in a larger cell.", "The bowing has no value, since the end members' structures differ too much. Taken as they stand, the gaps would give 1.77 eV.", "That figure is of the gap from Γ to near k = (0.04, 0.28, 0.01), which is 2.11 eV in Sb2S3 and 3.49 in In2S3.", "In the form that it relaxes to, In2S3 has a gap of 2.22 eV.", "In2S3 keeps this space group, but differs much from Sb2S3 in its atoms' places or its cell's shape, and the mixing energy and Vegard's law are taken from that form.", "By a learned potential, In2S3 would distort in this structure and gain 27 meV per atom. Its energy and volume leave that out, while the alloy's cell was free to distort, so the mixing energy may be too low, and the departure from Vegard's law may be the distortion's.", "Among measured and predicted phases the hull is of Sb2S3 (Pnma) and InSbS3 (Pnma), and lies 16 meV per atom below those end members.", "The structure is the supercell's average, in Sb2S3's symmetry, and the atoms lie up to 1.03 Å from its sites. A learned potential took the relaxation's first steps, and DFT finished it."]}, "run_times": {"this_property": ["r²SCAN+rVV10 single point, 2 runs (20 atoms): 5 s (12 k-points) and 15 s (20 k-points, spin-polarised) on 4 vCPUs (AMD EPYC).", "r²SCAN+rVV10 relaxation, 2 runs (20 atoms): 28 s (90 k-points, 5 steps) and 39 s (20 k-points, 8 steps) on 4 vCPUs.", "r²SCAN+rVV10 single point with band energies, 2 runs (20 atoms, 20 k-points): 4 s (bands at 17 k-points) and 9 s (bands at 59 k-points) on 16 vCPUs (AMD EPYC).", "r²SCAN+rVV10 single point with band energies, 2 runs (20 atoms, 20 k-points, bands at 8 k-points): 7 to 8 s each on 4 vCPUs (AMD EPYC).", "r²SCAN+rVV10+SOC single point with band energies (20 atoms, 12 k-points, bands at 13 k-points): 11 s on 16 vCPUs (AMD EPYC).", "The learned potential PET-MAD, first guess at the structure, which DFT may not use (20 atoms): 16 s on 4 vCPUs (Intel Xeon).", "r²SCAN+rVV10 single point, 4 runs (20 atoms): from 24 s to 45 s (both of those: 48 k-points) on 4 vCPUs, summing to 2.4 min.", "r²SCAN+rVV10 relaxation, 6 runs: from 6 s (20 atoms, 20 k-points, 2 steps) to 5.5 min (120 atoms, 2×2×2 k-mesh, 15 steps) on 16 vCPUs (Intel Xeon), summing to 6.5 min.", "r²SCAN+rVV10 single point with band energies, 4 runs: from 5 s (20 atoms, 20 k-points, bands at 11 k-points) to 2.5 min (120 atoms, 1 k-point, bands at 9 k-points) on 16 vCPUs (Intel Xeon), summing to 2.9 min.", "r²SCAN+rVV10 single point with band energies, 2 runs (20 atoms, 6 k-points, bands at 6 k-points): 9 to 21 s each on 4 vCPUs (Intel Xeon).", "The learned potential PET-MAD, relaxations of the shaken end members, with the choice of their supercell (120 atoms): 2.5 min on 4 vCPUs (Intel Xeon).", "HSE06 single point with band energies, 2 runs (20 atoms, bands at 6 k-points): 23 s (24 k-points) and 39 s (32 k-points) on 32 vCPUs (Intel Xeon).", "HSE06 single point with band energies, 2 runs (20 atoms, 6 k-points, bands at 6 k-points): 84 to 99 s each on 16 vCPUs (Intel Xeon).", "icet and the learned potential PET-MAD, search for a special quasirandom structure, and its relaxation to start DFT from (120 atoms): 84 s on 4 vCPUs (Intel Xeon).", "r²SCAN+rVV10+SOC single point with band energies, 2 runs (20 atoms, 6 k-points, bands at 6 k-points): 15 to 21 s each on 16 vCPUs (Intel Xeon).", "HSE06 single point with unfolded bands (120 atoms, 1 k-point, bands at 5 k-points): 60 min on 32 vCPUs (Intel Xeon).", "Together these used 37 vCPU-hours.", "Of these, the runs added for a random alloy's supercell (methods run: r²SCAN+rVV10, a learned potential, HSE06, r²SCAN+rVV10+SOC) used 37 vCPU-hours.", "A calculation may also rest on runs that weren't added for it.", "Its runs, timed or not, include those on its pure end members."]}}